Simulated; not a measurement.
{"formula": "LiTaO3", "space_group": "R3c", "property": "core-level shift in X-ray photoemission", "of": {"line": "Ta 4f", "reference": "tantalum, in space group 229"}, "method": {"name": "r²SCAN without spin–orbit coupling, with a core electron taken out of one atom in a supercell of 80 atoms, and the valence electrons relaxed (ΔSCF). Our own script subtracts the reference crystal's result", "program": "VASP 6.6.1, with our DFT code and pydefect 0.10.1 for a charged supercell's images", "known_error": "In our tests on 16 lines of oxides with a gap, 11 shifts were 0.4 to 1.5 eV above the measured ones, by 1.1 on average, and the others, which were Ti's and those of the narrow-gap Bi₂O₂Se, were up to 0.8 below them."}, "notes": ["The hole leaves the supercell charged. The screening part includes a correction of +0.48 eV for its periodic images, with the electrons' permittivity of 4.6 that our DFT code gives in r²SCAN.", "Counted from the valence band's top, as the known error's measurements of such crystals are too, a shift tells as much of that top as of the atom's charge. Counted from the Fermi level, as most spectra are, the line would lie higher by up to that top's real distance from the conduction band. The top is r²SCAN's, whose error differs between kinds of state, so a small shift between two crystals with unlike tops may be the functional's.", "A positive shift is a higher binding energy than the reference's. The initial-state part is from the level's depth in the ground state, and the screening part is positive where the hole is screened less well than in the reference. Satellites, vibrations and surfaces are left out.", "The level's depth is from the crystal's own cell, and the screening part from two runs of the supercell with the same settings, with the hole and without. There the hole's atom is a species of its own, and the others may have softer PAW files.", "The reference was calculated at its measured structure.", "The remaining notes are on the crystal's structure and ground state.", "In a wide-gap oxide of Ti, V, Nb, Ta, Mo or W, the gap in r²SCAN is typically 0 to 15% below the measured edge of absorption, by our tests.", "With spin–orbit coupling a gap in r²SCAN is usually too narrow, so it needn't be nearer the real one than the gap without."], "caution": "The crystal's structure or ground state is in some doubt; see the notes after the results.", "values": {"binding_energy_from_the_valence_band_top_eV": 23.22, "binding_energy_shift_eV": 1.62, "initial_state_part_eV": -0.27, "screening_part_eV": 1.88, "counted_from": "the valence band's top", "reference_counted_from": "the Fermi level"}, "structure": {"cell": {"a": 5.136, "c": 13.8}, "sites": [["Li", "6a", 0, 0, 0], ["Ta", "6a", 0, 0, 0.2168], ["O", "18b", 0.0471, 0.3437, 0.2856]], "relaxed_in": "r²SCAN", "starting_structure": "a measured one from the Crystallography Open Database"}, "ground_state": {"method": "r²SCAN", "program": "our DFT code", "energy_above_hull_meV_per_atom": 0, "magnetic_order": "none"}, "notes_on_the_results": {"notes": ["The remaining notes are on the crystal's structure and ground state.", "Learned potentials relaxed some other structures of this formula and put them higher, and DFT didn't calculate them, so one may still be lower."]}, "run_times": {"this_property": ["Our DFT code, r²SCAN DFPT permittivity and Born charges with their ground state (10 atoms, 108 k-points, 108-point k-mesh for the density and further k-points of its own for the field's response): 9 s on 4 vCPUs (AMD EPYC).", "pydefect, image-charge correction: 3 s on 4 vCPUs (Intel Xeon).", "Its runs, timed or not, include those on its reference."]}}